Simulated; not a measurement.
{"formula": "BaY2Si2O7F2", "space_group": "P-1", "property": "point defect", "of": {"defect": "O vacancy", "site": ["O", "2i", 0.2942, 0.554, 0.6399]}, "method": {"name": "r²SCAN supercell at one k-point, searched from several starting structures in PBEsol, corrected for its size, and set against HSE06's band edges", "program": "VASP 6.6.1, with our DFT code for the band edges and the permittivity, and pydefect 0.10.1 for the correction", "known_error": "Seven anion vacancies' levels were 0.6 eV from measured ones on average; formation energies were 0.5 eV off for Schottky and Frenkel pairs, nearly all in halides, and a like calculation of neutral oxygen vacancies was 0.8 eV off."}, "notes": ["The remaining notes are on the crystal's structure and ground state.", "The gap in r²SCAN is typically 20 to 30% too narrow, by our tests."], "caution": "Some of these results are doubtful; see the notes after them.", "structure": {"cell": {"a": 5.168, "b": 6.842, "c": 11.744, "alpha": 92.96, "beta": 102.14, "gamma": 111.48}, "sites": [["Ba", "2i", 0.094, 0.3803, 0.2497], ["Y", "2i", 0.1729, 0.2017, 0.624], ["Y", "2i", 0.3166, 0.1948, 0.9559], ["Si", "2i", 0.2722, 0.9321, 0.218], ["Si", "2i", 0.372, 0.7516, 0.5656], ["O", "2i", 0.0215, 0.2737, 0.7909], ["O", "2i", 0.1272, 0.8534, 0.5558], ["O", "2i", 0.1722, 0.0587, 0.1168], ["O", "2i", 0.2942, 0.554, 0.6399], ["O", "2i", 0.3171, 0.0689, 0.3476], ["O", "2i", 0.4253, 0.7027, 0.4395], ["O", "2i", 0.448, 0.1183, 0.7846], ["F", "2i", 0.2862, 0.8261, 0.9457], ["F", "2i", 0.346, 0.4817, 0.0705]], "relaxed_in": "r²SCAN", "starting_structure": "a measured one from the Crystallography Open Database"}, "values": {"host_band_gap_eV": 6.93, "stable_charges": [2, 0, -1], "further_charges_may_be_stable": true, "transition_levels": [{"charges": "+2/0", "above_valence_band_eV": 3.5, "below_conduction_band_eV": 3.42}, {"charges": "0/-1", "above_valence_band_eV": 6.13, "below_conduction_band_eV": 0.8}], "formation_energy_with_fermi_level_at_valence_band_top_eV": {"+2": -5.56, "+1": -1.75, "0": 1.45, "-1": 7.58}, "formation_energy_with_fermi_level_in_mid_gap_eV": 1.37, "growth_for_these_energies": {"favours_the_defect": "most", "chemical_potentials_from_elements_at_0_K_eV": {"O": -4.75}, "in_equilibrium_with": ["elemental Si", "solid Y₂SiO₅ from the Materials Project", "solid BaF₂ from the Materials Project"]}, "opposite_growth": {"chemical_potentials_from_elements_at_0_K_eV": {"O": -1.1}, "in_equilibrium_with": ["O₂ gas at 1000 K and 1 bar"], "adds_to_formation_energy_eV": 3.65}, "unpaired_electrons": {"+2": 0, "0": 0, "-1": 1}, "capture_of_a_carrier": {"charge_before": 1, "captures": "electron", "zero_phonon_line_eV": 3.73, "relaxation_energy_eV": 1.49, "mean_phonon_energy_meV": 65, "huang_rhys_factor": 22.9, "classical_barrier_to_nonradiative_capture_eV": 0.85, "emission_peak_if_radiative_eV": 2.24, "emission_width_at_300_K_eV": 0.8}}, "ground_state": {"method": "r²SCAN", "program": "our DFT code", "energy_above_hull_meV_per_atom": 0, "magnetic_order": "none"}, "notes_on_the_results": {"notes": ["Charges from +2 to −4 were calculated, in a supercell of 84 atoms whose images lie 10.0 Å apart. There, at one mean-value k-point, away from Γ, VASP relaxed 16 defect structures with PBEsol, and then, with r²SCAN, the best at each charge that the defect held. A relaxation stops, often at its first step in the second functional, once it is predicted to gain under 4 meV more in the first or 8 meV in the second, and that gain is counted. One that runs out of steps may have up to 50 meV left. The size correction (after Kumagai and Oba) uses a static permittivity of 9.1 to 10.8 by axis. Of three sites it is on the one that is lowest at a charge of +2, by 0.33 and 1.23 eV in PBEsol. Its other charges were started only there, and on another site its levels may differ. Of the seven sites that O has, only three were calculated.", "Aligned by the mean electrostatic potential, HSE06's valence-band top lies 0.81 eV below r²SCAN's, and its conduction-band bottom 0.28 eV above r²SCAN's, whose gap is 5.84 eV with the supercell's settings. Unless it is said below, a deep level stays put while those edges move, so its depth changes by that edge's shift.", "The level (+2/0) takes more than one electron at once (negative U), and there the charge +1 lies 0.31 eV higher.", "At a charge of +2, one Si atom nearby moves 1.0 Å away from the site, and then has 4 O at 1.58 to 1.76 Å. At a charge of 0, its nearest Si (at first 1.62 Å away) moves about 0.2 Å inwards. At a charge of −1, with one unpaired electron and 59% of the atoms' spin on one Y, its nearest Si (at first 1.62 Å away) moves about 0.25 Å inwards. At a charge of −3, with one unpaired electron and 52% of the atoms' spin on one Y, its nearest Si (at first 1.62 Å away) moves about 0.4 Å inwards. At a charge of −4, one Si atom nearby moves 1.2 Å, and then has 1 O at 1.69 Å, while one other Si atom moves 0.8 Å towards the site.", "At a charge of −2 it or the atoms near it can rearrange, but the best such structure that was found misses being stable by 0.01 eV where it comes nearest: its nearest Si (at first 1.62 Å away) moves about 0.35 Å inwards.", "At a charge of +1 the defect can capture an electron from the conduction-band bottom, which frees 3.73 eV. The atoms then move, by 3.0 amu^½ Å in mass-weighted distance, and give 1.49 eV to phonons, so the emission peaks at 2.24 eV. Of that relaxation, 0.43 eV is the correction for the cell's size, mostly for the ions' polarisation beyond it. The motion and its forces are only those within the cell. By the forces that set off that motion, the phonons' mean energy is 65 meV, and so the Huang–Rhys factor is 23. That makes the band 0.73 eV wide at half its height in the cold, and 0.80 eV at 300 K. The two states' parabolas cross 0.85 eV up, which is the classical barrier to capture without light. Any error in HSE06's gap passes into these energies. This capture is at the level (+1/0), 3.20 eV above the valence-band top and 3.73 eV below the conduction-band bottom. That isn't among the levels above, since the state at a charge of +1 misses being stable by 0.31 eV where it comes nearest. In that state, with one unpaired electron and 37% of the atoms' spin on one Si, its nearest Si (at first 1.62 Å away) moves about 0.05 Å outwards. Stiff modes rule the phonons' mean energy, so the Huang–Rhys factor is a lower bound. The electron is taken from its band's edge, though by this method it first traps itself in this crystal, by 0.59 eV, which would lower the zero-phonon line by as much. In our tests in GaN, this method's emission peaks were 0.15 to 0.9 eV too low.", "At a charge of −3 or −4 the defect has more electrons than its kind usually holds. The extra electrons may be trapped on the host's atoms beside it, and no run shows whether they would be lower if trapped far away.", "At a charge of −3, but for the move of the conduction-band bottom to HSE06's, electrons are bound hardly more deeply than in the perfect crystal, if at all, and may lie on the host. So that charge isn't counted. Whether a charge more negative than −1 is stable isn't known, since that turns on an energy that this method can't give.", "These numbers aren't settled, and are only for information. With the Fermi level at the valence-band top, the formation energy came out at 13.98 eV at a charge of −2, 20.35 eV at −3 and 27.03 eV at −4. Counted from the valence-band top, the runs put the level (−1/−3) at 6.38 eV and the level (−3/−4) at 6.68 eV.", "F₂ and O₂ are taken as no richer than at 1000 K and 1 bar, and all else is at 0 K. With the Fermi level less than 2.78 eV above the valence-band top its energy is below zero, so it would form until it had pushed the Fermi level back.", "Only the nearest neighbours are listed, so longer bonds may be left out. HSE06 often makes so wide a gap too narrow, by a few tenths of an eV or, in the widest, by over 2 eV, so levels may lie further from one edge or both than is given, and one just inside the true gap may be missed. The edges' error also passes into the formation energies of charged states, and of those with a shallow or localised carrier."]}, "run_times": {"this_property": ["Our DFT code, r²SCAN single point (28 atoms, 30 k-points): 21 s on 4 vCPUs (Intel Xeon Platinum 8488C).", "Our DFT code, HSE06 single point with band energies (28 atoms, 18 k-points, bands at 1 k-point): 2.9 min on 16 vCPUs (AMD EPYC).", "Our DFT code, r²SCAN single point with band energies (28 atoms, 72 k-points, bands at 4 k-points): 14 s on 16 vCPUs (AMD EPYC).", "Our DFT code, r²SCAN DFPT Γ-point phonons, permittivity and Born charges with their ground state (28 atoms, 30 k-points, further k-points of its own for the field's response): 90 s on 16 vCPUs (AMD EPYC).", "pydefect, finite-size charge corrections, 21 runs: 2 to 4 s each on 4 vCPUs (AMD EPYC), summing to 63 s.", "Its runs, timed or not, include those on the perfect crystal, and any on an element, but not those behind its hull of competing phases."]}}